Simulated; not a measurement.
{"formula": "C7H4F2O2", "space_group": "P2_1/c", "property": "spin–orbit splittings at the band edges", "method": {"name": "r²SCAN with spin–orbit coupling", "program": "dft", "known_error": "In our tests on 11 semiconductors with no atom heavier than tellurium, r²SCAN's split-off energies were typically 5% under the measured ones (in Carrier and Wei, arXiv:cond-mat/0403409), while its gaps are usually too narrow, and its spin splittings have had only one test against measurement (Sakano et al., arXiv:1205.3005)."}, "notes": ["The bands, and so the gap, were made self-consistent with spin–orbit coupling, with no atom moved.", "The crystal has an inversion, which with time reversal keeps every level twofold, so no band's spins are split.", "Coordinates of k are in the reciprocal axes of the conventional cell.", "The remaining notes are on the crystal's structure and ground state.", "In a crystal of molecules, the gap in r²SCAN+rVV10 was typically 35 to 45% narrower than by G₀W₀ in our tests."], "values": {"r²SCAN_gap_without_the_coupling_eV": 3.32, "r²SCAN_gap_with_the_coupling_eV": 3.32, "valence_top_at": "near k = (0, 0.33, 0)", "conduction_bottom_at": "zone-boundary point k = (0.5, 0.5, 0.5)", "valence_spin_splitting_meV": 0, "valence_spin_splitting_coefficient_α_eV_Å": 0, "conduction_spin_splitting_meV": 0, "conduction_spin_splitting_coefficient_α_eV_Å": 0}, "structure": {"cell": {"a": 3.567, "b": 6.325, "c": 26.256, "beta": 89.35}, "sites": [["C", "4e", 0.0786, 0.1664, 0.1274], ["C", "4e", 0.1547, 0.1116, 0.1776], ["C", "4e", 0.1545, 0.0254, 0.0884], ["C", "4e", 0.307, 0.5846, 0.6874], ["C", "4e", 0.3092, 0.6741, 0.5982], ["C", "4e", 0.3851, 0.7274, 0.6486], ["C", "4e", 0.3956, 0.6808, 0.0557], ["H", "4e", 0.0431, 0.6812, 0.8809], ["H", "4e", 0.099, 0.2184, 0.2089], ["H", "4e", 0.0968, 0.0671, 0.0493], ["H", "4e", 0.3441, 0.6391, 0.9838], ["O", "4e", 0.272, 0.745, 0.0114], ["O", "4e", 0.4281, 0.0147, 0.4387], ["F", "4e", 0.3887, 0.6415, 0.7353], ["F", "4e", 0.4667, 0.087, 0.3382]], "relaxed_in": "r²SCAN+rVV10", "starting_structure": "a measured one from the Crystallography Open Database"}, "ground_state": {"method": "r²SCAN+rVV10", "program": "dft", "energy_above_hull_meV_per_atom": 263, "magnetic_order": "none"}, "notes_on_the_results": {"notes": ["Without the coupling, neither edge is a threefold level that lies clear of the other bands, so no split-off energy is given.", "The remaining notes are on the crystal's structure and ground state.", "Its volume ends 9% smaller than in the measured structure from which it began. The calculation leaves out thermal and zero-point expansion."]}, "run_times": {"this_property": ["r²SCAN single point, 2 runs (60 atoms): 5 s (24 k-points) and 8 s (64 k-points) on 16 vCPUs (AMD EPYC).", "r²SCAN single point with band energies, 3 runs (60 atoms, 24 k-points): from 9 s (bands at 31 k-points) to 22 s (bands at 55 k-points) on 16 vCPUs, summing to 45 s.", "r²SCAN+SOC single point with band energies (60 atoms, 24 k-points, with a search for the band edges over many further k-points): 42 s on 16 vCPUs (Intel Xeon).", "Together these used 27 vCPU-minutes."]}}